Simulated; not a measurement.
{"material": "CrB₂ on AlN(000-1)", "family": "contacts to nitride semiconductors", "design": {"semiconductor": "AlN", "face": "(000-1)", "contact": "CrB2"}, "name": "CrB₂ on AlN(000-1)", "semiconductor": "AlN", "semiconductor_face": "(000-1)", "contact": "CrB2", "contact_structure": "AlB₂ type", "contact_space_group": "P6/mmm", "spin": "collinear, started from parallel moments", "terminating_element": null, "segregated_element": null, "method": "Periodic cells of alternating semiconductor and contact, each with two interfaces and its own orientation of the contact, which takes the strain. The learned potential PET-MAD chose each cell's endings and arrangement. Our DFT code then relaxed all but the semiconductor's middle in r²SCAN (PAW, 480 eV). A barrier joins r²SCAN's Fermi level to the bulk's HSE06 band edges through the electrostatic potential in that middle, with spin–orbit coupling in the valence edge. It is the named face's, and the interface energy is the mean of that face's and the opposite one's. The interface energy is against the bulk semiconductor and the strained contact, whose strain energy is r²SCAN's, at the chemical potentials given, which are in the middle of any range that is left free, and against the pure element for any added atoms. What any stress in that crystal adds to their difference is taken out. The comparison with measurements doesn't test that strain energy. The interface energy with no reservoir has each cell at the potentials that favour it least, of those that the two crystals allow. A relaxation has settled once its forces are under 0.12 eV/Å and the next step promises under 0.03 eV, or once they are under 0.35 eV/Å and two steps have gained under 0.03 eV.", "check_against_measurements": {"summary": "This method failed its comparison with measurements on such contacts. Against published electron barriers of 13 contacts on GaN and AlN, it was 1.16 eV off (root mean square), though studies of n-type and p-type layers differ by more than that among themselves. Within one study, the difference between two contacts was 1.00 eV off, which is worse than the 0.42 eV of predicting none. AlGaN₂, BN, most compounds and interface energies are unchecked. That comparison came before the search was made to favour stoichiometric faces, and a rerun of most of its cases was still worse than predicting none. The calculated gaps of GaN and AlN are 3.15 and 5.61 eV, against a measured 3.43 (Liu et al., MRS Proceedings) and 6.02 (Physical Review B 82, 075208, 2010). So these values are this method's, and aren't known to be a real contact's.", "properties": {}}, "notes": ["with one cell, the barrier is that of the arrangement found, and another search could give a different one", "on this polar face the barrier is rough, as the potential's slope in the semiconductor's middle is followed in a straight line to the face", "every interface is clean and at 0 K; the search lets the outer 3 to 4 Å of each crystal mix, which for a reactive metal can take up most or all of the contact, as that may be only 11 Å thick", "the search is short and can miss the lowest arrangement, and the barriers have no image lowering or band bending", "the k-mesh is shifted to leave out the zone's centre, so states at a band's very edge aren't sampled; a negative barrier means that the Fermi level lies in the band, and its size is rough", "VASP supplied the band edges' small steps from the k-mesh to the true extrema, and the spin–orbit shift", "in choosing the cells, any more or less N than a stoichiometric face has was priced at whichever end of the semiconductor's range of chemical potentials favours it least", "the search could add or remove outer atoms, so the element that meets the contact needn't be the one that usually ends this face"], "electron_barrier_eV": 2.66, "hole_barrier_eV": 2.95, "hse06_band_gap_eV": 5.61, "interface_energy_J_per_m2": 1.59, "interface_energy_with_no_reservoir_J_per_m2": 1.59, "values_are": "means over the cells", "cells_without_a_result": 1, "barrier_standard_error_eV": 0.27, "barrier_standard_error_is": "from the 0.27 eV by which such a contact's cells usually scatter", "chemical_potentials_against_the_elements_eV": {"Al": -1.63, "N": -1.63, "Cr": -0.64, "B": -0.32}, "cells": [{"contact_face": "(0001)", "contact_strains_percent": [4.2, 4.2], "area_angstrom2": 25.1, "formula": "Al27B30Cr15N27", "electron_barrier_eV": 2.66, "hole_barrier_eV": 2.95, "interface_energy_J_per_m2": 1.59, "rough_electron_barrier_at_the_opposite_face_eV": 3.43, "k_mesh": [6, 6, 1], "largest_force_eV_per_angstrom": 0.073, "relaxation_settled": true, "thickest_mixed_layer_angstrom": 0.0, "contact_atoms": 45, "contact_atoms_over_3.6_angstrom_from_the_semiconductors": 36, "structure_from_the_learned_potential": {"lattice_angstrom": [[4.659, 2.69, 0.0], [-4.659, 2.69, 0.0], [-0.001, 0.01, 37.029]], "species": ["B", "B", "B", "B", "B", "B", "Cr", "Cr", "Cr", "B", "B", "B", "B", "B", "B", "Al", "Al", "Al", "N", "N", "N", "Al", "Al", "Al", "N", "N", "N", "Al", "Al", "Al", "N", "N", "N", "Al", "Al", "Al", "N", "N", "N", "Al", "Al", "Al", "N", "N", "N", "Al", "Al", "Al", "N", "N", "N", "Al", "Al", "Al", "N", "N", "N", "Al", "Al", "Al", "N", "N", "N", "Al", "Al", "Al", "N", "N", "N", "Cr", "Cr", "Cr", "B", "B", "B", "B", "B", "B", "Cr", "Cr", "Cr", "B", "B", "B", "B", "B", "B", "Cr", "Cr", "Cr", "B", "B", "B", "B", "B", "B", "Cr", "Cr", "Cr"], "cartesian_positions_angstrom": [[-0.003, 1.797, -15.196], [3.103, 1.797, -15.196], [-3.109, 1.797, -15.196], [-0.004, 0.003, -15.192], [-1.557, 2.693, -15.191], [1.549, 2.693, -15.192], [0.0, 3.59, -13.964], [1.553, 0.9, -13.964], [-1.553, 0.9, -13.964], [-0.004, -0.001, -12.486], [1.549, 2.689, -12.486], [-1.557, 2.689, -12.486], [-3.11, 1.792, -12.474], [-0.004, 1.792, -12.474], [-1.557, 4.482, -12.474], [-1.553, 2.689, -10.26], [-0.0, -0.0, -10.26], [1.553, 2.69, -10.26], [-0.001, 3.586, -9.673], [3.105, 3.586, -9.673], [1.552, 0.896, -9.673], [-0.0, 3.586, -7.76], [3.105, 3.586, -7.76], [1.552, 0.896, -7.76], [4.658, 2.689, -7.175], [-1.554, 2.69, -7.175], [1.553, 2.689, -7.175], [-1.553, 2.689, -5.27], [0.001, -0.0, -5.27], [1.553, 2.69, -5.27], [1.553, 0.896, -4.682], [-1.553, 0.896, -4.682], [-0.001, 3.586, -4.682], [1.553, 0.897, -2.781], [-1.553, 0.897, -2.781], [0.0, 3.586, -2.781], [-1.553, 2.69, -2.193], [0.0, 0.0, -2.193], [1.553, 2.69, -2.193], [-1.553, 2.69, -0.294], [0.0, 0.0, -0.294], [1.553, 2.69, -0.294], [1.553, 0.897, 0.294], [-1.553, 0.897, 0.294], [0.0, 3.586, 0.294], [1.553, 0.897, 2.193], [-1.553, 0.897, 2.193], [0.0, 3.586, 2.193], [-1.553, 2.69, 2.781], [0.0, 0.0, 2.781], [1.553, 2.69, 2.781], [-1.552, 2.69, 4.676], [0.001, 0.0, 4.676], [1.554, 2.69, 4.676], [1.553, 0.896, 5.278], [-1.553, 0.897, 5.278], [0.001, 3.586, 5.278], [1.553, 0.897, 7.169], [-1.553, 0.897, 7.169], [0.001, 3.587, 7.169], [1.554, 2.689, 7.774], [0.0, 0.0, 7.774], [-1.552, 2.69, 7.774], [1.555, 2.69, 9.663], [-1.551, 2.69, 9.663], [0.002, 0.0, 9.663], [-1.551, 0.896, 10.232], [0.002, 3.586, 10.232], [-3.104, 3.586, 10.232], [-1.554, 0.903, 12.175], [-0.0, 3.593, 12.175], [1.552, 0.903, 12.175], [-3.108, 1.799, 13.339], [3.104, 1.799, 13.34], [-0.002, 1.799, 13.341], [1.551, 2.695, 13.354], [-0.002, 0.005, 13.354], [-1.555, 2.695, 13.355], [-0.0, 3.596, 15.01], [1.556, 0.912, 15.01], [-1.544, 0.915, 15.01], [-3.108, 1.806, 16.333], [3.104, 1.806, 16.334], [-0.001, 1.806, 16.336], [-0.001, 0.012, 16.334], [1.552, 2.703, 16.333], [-1.555, 2.702, 16.335], [1.55, 0.905, 17.752], [-1.559, 0.903, 17.752], [-0.001, 3.598, 17.752], [-3.11, 1.804, 19.11], [3.102, 1.804, 19.11], [-0.004, 1.804, 19.108], [-0.005, 0.011, 19.109], [1.548, 2.7, 19.109], [-1.558, 2.701, 19.108], [1.55, 0.905, 20.45], [-1.556, 0.906, 20.45], [-0.004, 3.594, 20.45]]}, "structure_relaxed_in_r2scan": {"lattice_angstrom": [[4.659, 2.69, 0.0], [-4.659, 2.69, 0.0], [-0.01, -0.003, 37.867]], "species": ["B", "B", "B", "B", "B", "B", "Cr", "Cr", "Cr", "B", "B", "B", "B", "B", "B", "Al", "Al", "Al", "N", "N", "N", "Al", "Al", "Al", "N", "N", "N", "Al", "Al", "Al", "N", "N", "N", "Al", "Al", "Al", "N", "N", "N", "Al", "Al", "Al", "N", "N", "N", "Al", "Al", "Al", "N", "N", "N", "Al", "Al", "Al", "N", "N", "N", "Al", "Al", "Al", "N", "N", "N", "Al", "Al", "Al", "N", "N", "N", "Cr", "Cr", "Cr", "B", "B", "B", "B", "B", "B", "Cr", "Cr", "Cr", "B", "B", "B", "B", "B", "B", "Cr", "Cr", "Cr", "B", "B", "B", "B", "B", "B", "Cr", "Cr", "Cr"], "cartesian_positions_angstrom": [[0.007, 1.799, -15.458], [3.113, 1.799, -15.458], [-3.099, 1.799, -15.458], [0.007, -0.001, -15.464], [-1.546, 2.688, -15.464], [1.56, 2.688, -15.464], [0.001, 3.585, -13.961], [1.554, 0.895, -13.961], [-1.552, 0.895, -13.961], [0.002, -0.002, -12.509], [1.555, 2.688, -12.509], [-1.551, 2.688, -12.509], [-3.104, 1.792, -12.516], [0.002, 1.792, -12.516], [-1.551, 4.482, -12.517], [-1.552, 2.691, -10.263], [0.0, 0.001, -10.263], [1.554, 2.69, -10.263], [0.001, 3.587, -9.661], [3.106, 3.588, -9.661], [1.553, 0.897, -9.661], [0.001, 3.587, -7.763], [3.106, 3.587, -7.763], [1.553, 0.897, -7.763], [4.659, 2.69, -7.17], [-1.552, 2.691, -7.17], [1.554, 2.69, -7.17], [-1.553, 2.69, -5.272], [-0.0, -0.0, -5.272], [1.554, 2.69, -5.272], [1.553, 0.896, -4.679], [-1.553, 0.898, -4.679], [0.001, 3.586, -4.679], [1.553, 0.897, -2.781], [-1.553, 0.897, -2.781], [0.0, 3.586, -2.781], [-1.553, 2.69, -2.193], [0.0, 0.0, -2.193], [1.553, 2.69, -2.193], [-1.553, 2.69, -0.294], [0.0, 0.0, -0.294], [1.553, 2.69, -0.294], [1.553, 0.897, 0.294], [-1.553, 0.897, 0.294], [0.0, 3.586, 0.294], [1.553, 0.897, 2.193], [-1.553, 0.897, 2.193], [0.0, 3.586, 2.193], [-1.553, 2.69, 2.781], [0.0, 0.0, 2.781], [1.553, 2.69, 2.781], [-1.552, 2.69, 4.678], [-0.001, 0.0, 4.678], [1.553, 2.689, 4.678], [1.553, 0.896, 5.273], [-1.554, 0.897, 5.273], [0.001, 3.587, 5.273], [1.553, 0.897, 7.17], [-1.553, 0.896, 7.17], [-0.001, 3.586, 7.17], [1.553, 2.691, 7.764], [0.0, -0.0, 7.764], [-1.554, 2.69, 7.764], [1.553, 2.69, 9.664], [-1.553, 2.69, 9.664], [-0.0, -0.0, 9.664], [-1.553, 0.896, 10.233], [-0.0, 3.586, 10.233], [-3.106, 3.586, 10.233], [-1.553, 0.897, 12.195], [-0.001, 3.587, 12.195], [1.553, 0.897, 12.195], [-3.106, 1.794, 13.496], [3.106, 1.794, 13.497], [-0.0, 1.794, 13.497], [1.553, 2.69, 13.493], [-0.0, 0.001, 13.494], [-1.553, 2.69, 13.494], [0.001, 3.588, 14.927], [1.553, 0.896, 14.927], [-1.555, 0.898, 14.927], [-3.106, 1.795, 16.422], [3.106, 1.795, 16.422], [-0.0, 1.795, 16.422], [-0.0, -0.001, 16.421], [1.553, 2.689, 16.421], [-1.553, 2.689, 16.421], [1.552, 0.897, 17.9], [-1.553, 0.897, 17.9], [-0.001, 3.587, 17.9], [-3.106, 1.797, 19.41], [3.106, 1.797, 19.41], [0.0, 1.797, 19.41], [0.0, -0.002, 19.41], [1.553, 2.688, 19.41], [-1.553, 2.688, 19.41], [1.554, 0.899, 20.889], [-1.552, 0.899, 20.889], [0.002, 3.588, 20.889]]}}], "notes_on_the_results": {"notes": ["the learned potential has no spin; in r²SCAN the moments were started parallel, and some may have turned over; no other start was tried, though another order may lie lower, and the real crystal may be antiferromagnetic or nonmagnetic"]}, "run_times": ["structure search with the learned potential PET-MAD, 4 runs (99 to 230 atoms): 752 to 1,445 s each on 16 vCPUs (AMD EPYC).", "r²SCAN relaxation in our DFT code, with no result: 6,145 s on 16 vCPUs (Intel Xeon).", "r²SCAN relaxation in our DFT code (99 atoms): 947 s on 16 vCPUs (Intel Xeon).", "r²SCAN single point in our DFT code (99 atoms): 183 s on 16 vCPUs (Intel Xeon).", "r²SCAN relaxation of the bulk contact, strained and unstrained, in our DFT code (3 atoms): 27 s on 4 vCPUs (AMD EPYC)."]}